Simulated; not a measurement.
{"formula": "Ag2Nb4O11", "space_group": "Cc", "property": "surface energy and band edges", "of": {"face": "(1 0 -1)", "terminations": ["O, with Ag at 0.45 Å beneath it as cut", "2 O, with Nb2O at 0.78 Å beneath it as cut"]}, "method": {"name": "r²SCAN on a slab", "program": "dft"}, "notes": ["The cut breaks 11.3 Nb–O (1.93 to 2.04 Å) and 9.0 Ag–O (2.54 to 2.76 Å) bonds per nm², for the two new faces together.", "The slab's two sides differ, so its energy and stress are their means, and any pair of numbers is in the order of the terminations.", "The slab is bare and stoichiometric. A learned potential (PET-OMat) chose its cut.", "The remaining notes are on the crystal's structure and ground state.", "r²SCAN puts Cu's and Ag's filled d levels too high, so such a compound's gap is typically 0.8 to 1.5 eV too narrow, and can close."], "caution": "Some of these results are doubtful; see the notes after them.", "values": {"mean_surface_energy_J_per_m2": null, "ionisation_energy_eV": null, "electron_affinity_eV": null}, "structure": {"cell": {"a": 11.048, "b": 6.106, "c": 12.822, "beta": 105.65}, "sites": [["Ag", "4a", 0, 0.2367, 0], ["Ag", "4a", 0.1588, 0.261, 0.4807], ["Nb", "4a", 0.0746, 0.3765, 0.7466], ["Nb", "4a", 0.2464, 0.0732, 0.2343], ["Nb", "4a", 0.3349, 0.2384, 0.9938], ["Nb", "4a", 0.3915, 0.4244, 0.7357], ["O", "4a", -0.0094, 0.3656, 0.5728], ["O", "4a", 0.0692, 0.019, 0.7362], ["O", "4a", 0.1474, 0.3645, 0.8943], ["O", "4a", 0.1831, 0.3617, 0.231], ["O", "4a", 0.2315, 0.087, 0.0744], ["O", "4a", 0.2259, 0.2558, 0.7044], ["O", "4a", 0.3022, 0.0071, 0.3871], ["O", "4a", 0.3385, 0.4896, 0.5774], ["O", "4a", 0.4087, 0.2452, 0.2587], ["O", "4a", 0.3999, 0.4142, 0.8885], ["O", "4a", 0.4534, 0.1353, 0.7358]], "relaxed_in": "r²SCAN", "starting_structure": "a measured one from the Crystallography Open Database", "slab": {"atoms": 170, "thickness_A": 23.5, "surface_cell": {"a": 6.11, "b": 14.49, "gamma": 90.0}}}, "ground_state": {"method": "r²SCAN", "program": "dft", "energy_above_hull_meV_per_atom": 4, "magnetic_order": "none"}, "notes_on_the_results": {"notes": ["As cut, the slab has an electric field inside, from a polar cut or from charge that passes between its sides, and it wasn't relaxed. Another termination of this face needn't have one. Such a field tilts a slab's levels, and makes its energy depend on its thickness. So its figures are unreliable, and none is given as a value."], "on_the_method": {"known_error": "None applies, since it gives no value."}}, "run_times": {"this_property": ["The learned potential PET-OMat, first guess at the structure, which DFT may not use (34 atoms): 19 s on 4 vCPUs (AMD EPYC).", "The learned potential PET-OMat, screening and relaxations of candidate slabs, 7 runs: from 2.5 min (at most 128 atoms, 1 face) to 13 min (at most 128 atoms, 12 faces) on 16 vCPUs (AMD EPYC), summing to 34 min.", "r²SCAN single point, 29 runs: from 17 s (34 atoms, 40 k-points) to 14 min (170 atoms, 36 k-points, cell with vacuum) on 16 vCPUs (AMD EPYC), summing to 98 min.", "r²SCAN single point with band energies (34 atoms, 24 k-points, bands at 1 k-point): 27 s on 4 vCPUs (AMD EPYC).", "HSE06 single point with band energies (34 atoms, 24 k-points, bands at 3 k-points): 69 s on 16 vCPUs (AMD EPYC).", "Together these used 35 vCPU-hours.", "These runs were for 11 cuts of its faces together."]}}